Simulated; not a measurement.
{"material": "amorphous Si₀.₉Ti₀.₁O₁.₂₂N₀.₅₂ on 4H-SiC", "family": "amorphous insulators on GaN and silicon carbide", "design": {"channel": "4H-SiC", "host": "Si", "guest": "Ti", "share": 0.1, "nitrogen": 0.3}, "what": "one periodic stack of amorphous Si₀.₉Ti₀.₁O₁.₂₂N₀.₅₂ and 4H-SiC(0001), with two interfaces", "formula": "Ti4C120H24N24O56Si156", "method": "Quenched from the melt with the learned potential PET-MAD, and partly relaxed in r²SCAN with the channel's inner planes held. The barriers use this stack's line-up, HSE06 edges for the channel, and dielectric-dependent PBE0 edges for the vibrating glass. The channel is two mirrored halves, whose backs are capped with hydrogen and face each other across a gap.", "check_against_measurements": {"summary": "Barriers for holes were compared with 18 photoemission values from three groups, mostly of simple oxides on GaN. A change of insulator within one group's values was 0.63 eV off, against 1.03 eV for predicting no change, but among the metal oxides alone it was hardly better than predicting no change. Barriers for electrons failed the same check (1.6 eV off, no better than no change), and oxynitrides, the interface's own dipole and the other properties are unchecked.", "properties": {"barrier for holes": {"bar": "missed, with an error in a change of 0.63 eV, where 0.5 was allowed and predicting no change gives 1.03", "least_change_taken_as_resolved": "0.65 eV"}}, "failed": {"barrier for electrons": "an error in a change of 1.63 eV, against a bar of 0.50 and 1.60 for predicting no change"}}, "known_limit": "Against 12 measured cases on GaN and SiC, ten of this method's conduction edges were within about 0.8 eV, as often high as low. MgO's was about 3 eV too low, and that of an oxide of Al and Ti 1.5 eV too high. So a change in the barrier for electrons between insulators was no better than predicting none.", "caveats": ["By our own rule, a cell is partly crystallised if its cations' strongest Bragg peak is over half a perfect crystal's. Glassy ones have 0.15 to 0.4 of it, and some lie between.", "The hybrid's gaps of these glasses can miss those of real films by about 2 eV either way. Silica's is 9.9 eV against a measured 8.9 (Afanas'ev and Stesmans, 2000), and MgO's barriers on GaN are 2.3 eV for holes and 0.1 for electrons, against a measured 1.2 and 2.8 (Supardan and colleagues, 2019)."], "against_photoemission": "This very pair wasn't compared. In the check's SiO₂ on 4H-SiC, the insulator's conduction edge over the channel's valence edge is 0.13 eV above one group's measured value, and the barrier for holes is 0.88 eV above one group's measured value. Nitrogen moves the valence edge, and this design may miss by another amount.", "quench_ps": 13.8, "partly_crystallised": false, "strongest_bragg_peak_of_the_cations": 0.239, "barriers_ev": {"electrons": 2.217, "holes": 0.982}, "r2scan_gap_at_one_k_point_ev": 0.487, "largest_force_left_ev_angstrom": 0.148, "structure_from_learned_potential": {"lattice_angstrom": [[9.228, 5.328, 0.0], [-9.228, 5.328, 0.0], [0.0, 0.0, 45.643]], "sites_fractional": [["Si", 0.0015, 0.5067, 0.5926], ["Si", 0.1642, 0.8421, 0.5987], ["Si", 0.0019, 0.006, 0.5985], ["Si", 0.1751, 0.3569, 0.6043], ["Si", 0.3366, 0.6878, 0.6014], ["Si", 0.3404, 0.1768, 0.6017], ["Si", 0.5007, 0.4986, 0.5998], ["Si", 0.6688, 0.8381, 0.6014], ["Si", 0.5034, 0.0099, 0.5985], ["Si", 0.6658, 0.3382, 0.6004], ["Si", 0.8379, 0.6767, 0.6002], ["Si", 0.8442, 0.1721, 0.6014], ["C", 0.1667, 0.6748, 0.5859], ["C", 0.3332, 0.0064, 0.5863], ["C", 0.1712, 0.181, 0.5895], ["C", 0.3383, 0.5153, 0.5886], ["C", 0.5047, 0.8424, 0.5865], ["C", 0.5024, 0.3357, 0.5845], ["C", 0.668, 0.6703, 0.5877], ["C", 0.8337, 0.0037, 0.5864], ["C", 0.6756, 0.1752, 0.5878], ["C", 0.8339, 0.5062, 0.5872], ["C", 0.0002, 0.8392, 0.5842], ["C", 0.0051, 0.341, 0.5867], ["Si", 0.1672, 0.6682, 0.5441], ["Si", 0.333, 0.0017, 0.5451], ["Si", 0.1683, 0.1705, 0.5464], ["Si", 0.334, 0.5024, 0.5462], ["Si", 0.501, 0.8342, 0.5452], ["Si", 0.4998, 0.3328, 0.5445], ["Si", 0.6669, 0.6675, 0.5456], ["Si", 0.8325, 0.0, 0.5452], ["Si", 0.6682, 0.1678, 0.5456], ["Si", 0.8325, 0.5009, 0.5446], ["Si", 0.9998, 0.8344, 0.5441], ["Si", 0.0011, 0.3336, 0.5447], ["C", 0.1667, 0.5, 0.5316], ["C", 0.3333, 0.8333, 0.5316], ["C", 0.1667, 1.0, 0.5316], ["C", 0.3333, 0.3333, 0.5316], ["C", 0.5, 0.6667, 0.5316], ["C", 0.5, 0.1667, 0.5316], ["C", 0.6667, 0.5, 0.5316], ["C", 0.8333, 0.8333, 0.5316], ["C", 0.6667, 1.0, 0.5316], ["C", 0.8333, 0.3333, 0.5316], ["C", 0.0, 0.6667, 0.5316], ["C", 0.0, 0.1667, 0.5316], ["Si", 0.1667, 0.5, 0.4901], ["Si", 0.3333, 0.8333, 0.4901], ["Si", 0.1667, 1.0, 0.4901], ["Si", 0.3333, 0.3333, 0.4901], ["Si", 0.5, 0.6667, 0.4901], ["Si", 0.5, 0.1667, 0.4901], ["Si", 0.6667, 0.5, 0.4901], ["Si", 0.8333, 0.8333, 0.4901], ["Si", 0.6667, 1.0, 0.4901], ["Si", 0.8333, 0.3333, 0.4901], ["Si", 0.0, 0.6667, 0.4901], ["Si", 0.0, 0.1667, 0.4901], ["C", 0.1667, 0.6667, 0.4763], ["C", 0.3333, 0.0, 0.4763], ["C", 0.1667, 0.1667, 0.4763], ["C", 0.3333, 0.5, 0.4763], ["C", 0.5, 0.8333, 0.4763], ["C", 0.5, 0.3333, 0.4763], ["C", 0.6667, 0.6667, 0.4763], ["C", 0.8333, 0.0, 0.4763], ["C", 0.6667, 0.1667, 0.4763], ["C", 0.8333, 0.5, 0.4763], ["C", 0.0, 0.8333, 0.4763], ["C", 0.0, 0.3333, 0.4763], ["Si", 0.1667, 0.6667, 0.4349], ["Si", 0.3333, 0.0, 0.4349], ["Si", 0.1667, 0.1667, 0.4349], ["Si", 0.3333, 0.5, 0.4349], ["Si", 0.5, 0.8333, 0.4349], ["Si", 0.5, 0.3333, 0.4349], ["Si", 0.6667, 0.6667, 0.4349], ["Si", 0.8333, 0.0, 0.4349], ["Si", 0.6667, 0.1667, 0.4349], ["Si", 0.8333, 0.5, 0.4349], ["Si", 0.0, 0.8333, 0.4349], ["Si", 0.0, 0.3333, 0.4349], ["C", 1.0, 0.5, 0.4212], ["C", 0.1667, 0.8333, 0.4212], ["C", 0.0, 0.0, 0.4212], ["C", 0.1667, 0.3333, 0.4212], ["C", 0.3333, 0.6667, 0.4212], ["C", 0.3333, 0.1667, 0.4212], ["C", 0.5, 0.5, 0.4212], ["C", 0.6667, 0.8333, 0.4212], ["C", 0.5, 1.0, 0.4212], ["C", 0.6667, 0.3333, 0.4212], ["C", 0.8333, 0.6667, 0.4212], ["C", 0.8333, 0.1667, 0.4212], ["Si", 1.0, 0.5, 0.3797], ["Si", 0.1667, 0.8333, 0.3797], ["Si", 0.0, 0.0, 0.3797], ["Si", 0.1667, 0.3333, 0.3797], ["Si", 0.3333, 0.6667, 0.3797], ["Si", 0.3333, 0.1667, 0.3797], ["Si", 0.5, 0.5, 0.3797], ["Si", 0.6667, 0.8333, 0.3797], ["Si", 0.5, 1.0, 0.3797], ["Si", 0.6667, 0.3333, 0.3797], ["Si", 0.8333, 0.6667, 0.3797], ["Si", 0.8333, 0.1667, 0.3797], ["C", 0.1667, 0.6667, 0.3659], ["C", 0.3333, 0.0, 0.3659], ["C", 0.1667, 0.1667, 0.3659], ["C", 0.3333, 0.5, 0.3659], ["C", 0.5, 0.8333, 0.3659], ["C", 0.5, 0.3333, 0.3659], ["C", 0.6667, 0.6667, 0.3659], ["C", 0.8333, 0.0, 0.3659], ["C", 0.6667, 0.1667, 0.3659], ["C", 0.8333, 0.5, 0.3659], ["C", 0.0, 0.8333, 0.3659], ["C", 0.0, 0.3333, 0.3659], ["H", 0.1667, 0.6667, 0.3425], ["H", 0.3333, 0.0, 0.3425], ["H", 0.1667, 0.1667, 0.3425], ["H", 0.3333, 0.5, 0.3425], ["H", 0.5, 0.8333, 0.3425], ["H", 0.5, 0.3333, 0.3425], ["H", 0.6667, 0.6667, 0.3425], ["H", 0.8333, 0.0, 0.3425], ["H", 0.6667, 0.1667, 0.3425], ["H", 0.8333, 0.5, 0.3425], ["H", 0.0, 0.8333, 0.3425], ["H", 0.0, 0.3333, 0.3425], ["Si", 0.0021, 0.4995, 0.0017], ["Si", 0.161, 0.8251, 0.0018], ["Si", 0.0156, 0.9981, 0.9995], ["Si", 0.1583, 0.3256, 0.9978], ["Si", 0.3355, 0.6698, 0.0008], ["Si", 0.3391, 0.1733, 0.999], ["Si", 0.4947, 0.4984, 0.0], ["Si", 0.6613, 0.8303, 0.9979], ["Si", 0.5016, 0.0003, 0.0012], ["Si", 0.6673, 0.3357, 0.0008], ["Si", 0.831, 0.6732, 0.9991], ["Si", 0.8337, 0.1698, 0.9983], ["C", 0.1675, 0.6639, 0.0155], ["C", 0.331, 0.9998, 0.0123], ["C", 0.1704, 0.1689, 0.0139], ["C", 0.327, 0.4965, 0.0127], ["C", 0.502, 0.8342, 0.0148], ["C", 0.5019, 0.3358, 0.014], ["C", 0.6623, 0.6657, 0.013], ["C", 0.838, 0.9992, 0.0095], ["C", 0.6678, 0.168, 0.0139], ["C", 0.8354, 0.5049, 0.0127], ["C", 0.9982, 0.8297, 0.0151], ["C", 0.9986, 0.3313, 0.0136], ["Si", 0.1669, 0.666, 0.0561], ["Si", 0.3327, 0.0004, 0.0548], ["Si", 0.1674, 0.1674, 0.055], ["Si", 0.3315, 0.4988, 0.0547], ["Si", 0.5006, 0.8331, 0.0555], ["Si", 0.4999, 0.3336, 0.0553], ["Si", 0.6656, 0.6666, 0.0548], ["Si", 0.8342, 0.9999, 0.0537], ["Si", 0.6672, 0.1669, 0.0552], ["Si", 0.8338, 0.5015, 0.0549], ["Si", 0.9993, 0.8326, 0.0558], ["Si", 0.0002, 0.3328, 0.0551], ["C", 0.1667, 0.5, 0.0688], ["C", 0.3333, 0.8333, 0.0688], ["C", 0.1667, 1.0, 0.0688], ["C", 0.3333, 0.3333, 0.0688], ["C", 0.5, 0.6667, 0.0688], ["C", 0.5, 0.1667, 0.0688], ["C", 0.6667, 0.5, 0.0688], ["C", 0.8333, 0.8333, 0.0688], ["C", 0.6667, 1.0, 0.0688], ["C", 0.8333, 0.3333, 0.0688], ["C", 0.0, 0.6667, 0.0688], ["C", 0.0, 0.1667, 0.0688], ["Si", 0.1667, 0.5, 0.1103], ["Si", 0.3333, 0.8333, 0.1103], ["Si", 0.1667, 1.0, 0.1103], ["Si", 0.3333, 0.3333, 0.1103], ["Si", 0.5, 0.6667, 0.1103], ["Si", 0.5, 0.1667, 0.1103], ["Si", 0.6667, 0.5, 0.1103], ["Si", 0.8333, 0.8333, 0.1103], ["Si", 0.6667, 1.0, 0.1103], ["Si", 0.8333, 0.3333, 0.1103], ["Si", 0.0, 0.6667, 0.1103], ["Si", 0.0, 0.1667, 0.1103], ["C", 0.1667, 0.6667, 0.1241], ["C", 0.3333, 0.0, 0.1241], ["C", 0.1667, 0.1667, 0.1241], ["C", 0.3333, 0.5, 0.1241], ["C", 0.5, 0.8333, 0.1241], ["C", 0.5, 0.3333, 0.1241], ["C", 0.6667, 0.6667, 0.1241], ["C", 0.8333, 0.0, 0.1241], ["C", 0.6667, 0.1667, 0.1241], ["C", 0.8333, 0.5, 0.1241], ["C", 0.0, 0.8333, 0.1241], ["C", 0.0, 0.3333, 0.1241], ["Si", 0.1667, 0.6667, 0.1655], ["Si", 0.3333, 0.0, 0.1655], ["Si", 0.1667, 0.1667, 0.1655], ["Si", 0.3333, 0.5, 0.1655], ["Si", 0.5, 0.8333, 0.1655], ["Si", 0.5, 0.3333, 0.1655], ["Si", 0.6667, 0.6667, 0.1655], ["Si", 0.8333, 0.0, 0.1655], ["Si", 0.6667, 0.1667, 0.1655], ["Si", 0.8333, 0.5, 0.1655], ["Si", 0.0, 0.8333, 0.1655], ["Si", 0.0, 0.3333, 0.1655], ["C", 1.0, 0.5, 0.1792], ["C", 0.1667, 0.8333, 0.1792], ["C", 0.0, 0.0, 0.1792], ["C", 0.1667, 0.3333, 0.1792], ["C", 0.3333, 0.6667, 0.1792], ["C", 0.3333, 0.1667, 0.1792], ["C", 0.5, 0.5, 0.1792], ["C", 0.6667, 0.8333, 0.1792], ["C", 0.5, 1.0, 0.1792], ["C", 0.6667, 0.3333, 0.1792], ["C", 0.8333, 0.6667, 0.1792], ["C", 0.8333, 0.1667, 0.1792], ["Si", 1.0, 0.5, 0.2207], ["Si", 0.1667, 0.8333, 0.2207], ["Si", 0.0, 0.0, 0.2207], ["Si", 0.1667, 0.3333, 0.2207], ["Si", 0.3333, 0.6667, 0.2207], ["Si", 0.3333, 0.1667, 0.2207], ["Si", 0.5, 0.5, 0.2207], ["Si", 0.6667, 0.8333, 0.2207], ["Si", 0.5, 1.0, 0.2207], ["Si", 0.6667, 0.3333, 0.2207], ["Si", 0.8333, 0.6667, 0.2207], ["Si", 0.8333, 0.1667, 0.2207], ["C", 0.1667, 0.6667, 0.2345], ["C", 0.3333, 0.0, 0.2345], ["C", 0.1667, 0.1667, 0.2345], ["C", 0.3333, 0.5, 0.2345], ["C", 0.5, 0.8333, 0.2345], ["C", 0.5, 0.3333, 0.2345], ["C", 0.6667, 0.6667, 0.2345], ["C", 0.8333, 0.0, 0.2345], ["C", 0.6667, 0.1667, 0.2345], ["C", 0.8333, 0.5, 0.2345], ["C", 0.0, 0.8333, 0.2345], ["C", 0.0, 0.3333, 0.2345], ["H", 0.1667, 0.6667, 0.2579], ["H", 0.3333, 0.0, 0.2579], ["H", 0.1667, 0.1667, 0.2579], ["H", 0.3333, 0.5, 0.2579], ["H", 0.5, 0.8333, 0.2579], ["H", 0.5, 0.3333, 0.2579], ["H", 0.6667, 0.6667, 0.2579], ["H", 0.8333, 0.0, 0.2579], ["H", 0.6667, 0.1667, 0.2579], ["H", 0.8333, 0.5, 0.2579], ["H", 0.0, 0.8333, 0.2579], ["H", 0.0, 0.3333, 0.2579], ["O", 0.2562, 0.9525, 0.9234], ["O", 0.0697, 0.4501, 0.7306], ["O", 0.9965, 0.3367, 0.8172], ["Si", 0.3835, 0.0946, 0.7015], ["Si", 0.9694, 0.8256, 0.8631], ["Si", 0.6489, 0.5833, 0.874], ["N", 0.8102, 0.6632, 0.8531], ["N", 0.2459, 0.424, 0.8492], ["Si", 0.373, 0.6079, 0.8465], ["O", 0.1422, 0.8416, 0.6342], ["N", 0.2942, 0.7074, 0.8597], ["O", 0.6874, 0.8739, 0.8151], ["Si", 0.7751, 0.8302, 0.791], ["Si", 0.6498, 0.6014, 0.7634], ["N", 0.9187, 0.0813, 0.8413], ["N", 0.3322, 0.6945, 0.963], ["O", 0.7809, 0.2599, 0.7329], ["Si", 0.2498, 0.5402, 0.7228], ["O", 0.5209, 0.6122, 0.8601], ["N", 0.3474, 0.1951, 0.9608], ["O", 0.3454, 0.3966, 0.9135], ["O", 0.3168, 0.2054, 0.8671], ["O", 0.4868, 0.4562, 0.6337], ["N", 0.6272, 0.8133, 0.9597], ["Si", 0.5145, 0.3393, 0.6535], ["O", 0.2261, 0.6045, 0.6905], ["O", 0.8543, 0.4877, 0.9145], ["Si", 0.5395, 0.5682, 0.7061], ["Si", 0.1545, 0.3454, 0.8173], ["Si", 0.0019, 0.8445, 0.6485], ["O", 0.8336, 0.4663, 0.7017], ["O", 0.0698, 0.1579, 0.678], ["O", 0.9211, 0.9883, 0.7213], ["Ti", 0.7693, 0.7989, 0.9365], ["N", 0.1526, 0.3001, 0.959], ["O", 0.8455, 0.2058, 0.9631], ["Si", 0.2842, 0.5733, 0.6601], ["Si", 0.4013, 0.8909, 0.6578], ["Si", 0.5973, 0.0482, 0.8941], ["N", 0.5146, 0.2617, 0.688], ["O", 0.676, 0.3434, 0.9651], ["O", 0.8624, 0.6951, 0.6359], ["Si", 0.8964, 0.0611, 0.8787], ["Ti", 0.2265, 0.2985, 0.883], ["Si", 0.1633, 0.6595, 0.9523], ["N", 0.772, 0.6617, 0.7934], ["N", 0.4805, 0.8918, 0.9127], ["N", 0.3644, 0.4829, 0.714], ["O", 0.401, 0.6616, 0.8119], ["O", 0.4786, 0.0727, 0.7269], ["N", 0.6984, 0.7807, 0.7576], ["O", 0.9419, 0.3127, 0.6835], ["O", 0.1703, 0.662, 0.9174], ["Si", 0.0605, 0.0309, 0.6998], ["Ti", 0.8049, 0.3336, 0.9413], ["O", 0.9335, 0.9741, 0.788], ["O", 0.3251, 0.6438, 0.7526], ["Si", 0.8293, 0.5891, 0.8196], ["N", 0.1111, 0.8018, 0.8726], ["N", 0.0163, 0.2178, 0.8969], ["O", 0.6742, 0.839, 0.6374], ["O", 0.6573, 0.3493, 0.6357], ["Ti", 0.2798, 0.8301, 0.898], ["Si", 0.475, 0.2256, 0.8609], ["N", 0.1683, 0.4017, 0.6422], ["Si", 0.7432, 0.8875, 0.7278], ["Si", 0.7377, 0.0166, 0.8363], ["Si", 0.664, 0.4235, 0.704], ["Si", 0.5893, 0.7853, 0.6688], ["O", 0.4876, 0.5283, 0.777], ["O", 0.137, 0.7852, 0.9667], ["O", 0.8693, 0.3809, 0.8632], ["O", 0.6005, 0.1583, 0.775], ["O", 0.0733, 0.9861, 0.9662], ["Si", 0.0191, 0.044, 0.8183], ["Si", 0.0329, 0.1646, 0.9324], ["O", 0.0202, 0.5072, 0.9646], ["O", 0.4552, 0.62, 0.6638], ["O", 0.8843, 0.0065, 0.9359], ["O", 0.2268, 0.0843, 0.7112], ["O", 0.3267, 0.9562, 0.6788], ["Si", 0.3651, 0.5749, 0.7808], ["N", 0.011, 0.6073, 0.8243], ["N", 0.637, 0.5149, 0.7317], ["O", 0.369, 0.1926, 0.6371], ["O", 0.6893, 0.126, 0.8233], ["O", 0.5105, 0.991, 0.9657], ["O", 0.6879, 0.6661, 0.9059], ["O", 0.2167, 0.4269, 0.7867], ["O", 0.4842, 0.0821, 0.8738], ["Si", 0.7587, 0.3773, 0.8885], ["O", 0.4675, 0.4821, 0.9643], ["O", 0.4955, 0.0134, 0.6335], ["N", 0.7116, 0.0079, 0.874], ["O", 0.6745, 0.9917, 0.7356], ["O", 0.8246, 0.7089, 0.9637], ["Si", 0.9149, 0.3774, 0.7133], ["O", 0.4947, 0.2132, 0.8253], ["Si", 0.632, 0.1154, 0.7426], ["Si", 0.0191, 0.2582, 0.6611], ["Si", 0.3324, 0.3448, 0.948], ["O", 0.9245, 0.9196, 0.8849], ["O", 0.8929, 0.1774, 0.6356], ["Si", 0.4892, 0.8456, 0.9482], ["O", 0.0399, 0.9177, 0.8327], ["O", 0.0122, 0.8772, 0.6825], ["O", 0.9949, 0.9795, 0.6335], ["O", 0.6173, 0.509, 0.6786], ["O", 0.1598, 0.1968, 0.812], ["O", 0.5264, 0.8897, 0.6776], ["N", 0.7689, 0.4049, 0.8111], ["Si", 0.6331, 0.2264, 0.8076], ["Si", 0.2118, 0.0473, 0.943], ["N", 0.3166, 0.7205, 0.638], ["Si", 0.1423, 0.7019, 0.849], ["Si", 0.9178, 0.4194, 0.8292], ["N", 0.6133, 0.3959, 0.8747], ["N", 0.7001, 0.2181, 0.9089], ["O", 0.1577, 0.1248, 0.9193], ["N", 0.659, 0.7612, 0.7001]]}, "structure_after_r2scan": {"lattice_angstrom": [[9.228, 5.328, 0.0], [-9.228, 5.328, 0.0], [0.0, 0.0, 45.643]], "sites_fractional": [["Si", 0.0005, 0.5036, 0.5931], ["Si", 0.1628, 0.839, 0.5989], ["Si", 0.0002, 0.0024, 0.5988], ["Si", 0.1727, 0.3519, 0.6046], ["Si", 0.3346, 0.6829, 0.6019], ["Si", 0.3383, 0.1728, 0.6019], ["Si", 0.498, 0.4943, 0.6002], ["Si", 0.6667, 0.8345, 0.6018], ["Si", 0.5012, 0.0058, 0.5992], ["Si", 0.6639, 0.335, 0.6007], ["Si", 0.836, 0.6731, 0.6004], ["Si", 0.8419, 0.1681, 0.6013], ["C", 0.1658, 0.6719, 0.5861], ["C", 0.3323, 0.0034, 0.5864], ["C", 0.1692, 0.177, 0.5895], ["C", 0.3363, 0.5115, 0.5887], ["C", 0.5029, 0.8391, 0.5867], ["C", 0.5008, 0.3329, 0.5846], ["C", 0.6658, 0.6667, 0.5879], ["C", 0.8321, 0.0001, 0.5865], ["C", 0.6733, 0.1717, 0.5881], ["C", 0.8327, 0.5031, 0.5873], ["C", 0.9989, 0.8364, 0.5843], ["C", 0.0032, 0.3378, 0.5867], ["Si", 0.167, 0.6677, 0.5443], ["Si", 0.3327, 0.0012, 0.5453], ["Si", 0.1681, 0.1697, 0.5466], ["Si", 0.3338, 0.5019, 0.5464], ["Si", 0.5008, 0.8336, 0.5455], ["Si", 0.4997, 0.3323, 0.5448], ["Si", 0.6665, 0.6669, 0.5459], ["Si", 0.832, 0.9992, 0.5454], ["Si", 0.6678, 0.1671, 0.5459], ["Si", 0.8324, 0.5004, 0.5447], ["Si", 0.9996, 0.834, 0.5443], ["Si", 0.0007, 0.3332, 0.5448], ["C", 0.1667, 0.5, 0.5316], ["C", 0.3333, 0.8333, 0.5316], ["C", 0.1667, 1.0, 0.5316], ["C", 0.3333, 0.3333, 0.5316], ["C", 0.5, 0.6667, 0.5316], ["C", 0.5, 0.1667, 0.5316], ["C", 0.6667, 0.5, 0.5316], ["C", 0.8333, 0.8333, 0.5316], ["C", 0.6667, 1.0, 0.5316], ["C", 0.8333, 0.3333, 0.5316], ["C", 0.0, 0.6667, 0.5316], ["C", 0.0, 0.1667, 0.5316], ["Si", 0.1667, 0.5, 0.4901], ["Si", 0.3333, 0.8333, 0.4901], ["Si", 0.1667, 1.0, 0.4901], ["Si", 0.3333, 0.3333, 0.4901], ["Si", 0.5, 0.6667, 0.4901], ["Si", 0.5, 0.1667, 0.4901], ["Si", 0.6667, 0.5, 0.4901], ["Si", 0.8333, 0.8333, 0.4901], ["Si", 0.6667, 1.0, 0.4901], ["Si", 0.8333, 0.3333, 0.4901], ["Si", 0.0, 0.6667, 0.4901], ["Si", 0.0, 0.1667, 0.4901], ["C", 0.1667, 0.6667, 0.4763], ["C", 0.3333, 0.0, 0.4763], ["C", 0.1667, 0.1667, 0.4763], ["C", 0.3333, 0.5, 0.4763], ["C", 0.5, 0.8333, 0.4763], ["C", 0.5, 0.3333, 0.4763], ["C", 0.6667, 0.6667, 0.4763], ["C", 0.8333, 0.0, 0.4763], ["C", 0.6667, 0.1667, 0.4763], ["C", 0.8333, 0.5, 0.4763], ["C", 0.0, 0.8333, 0.4763], ["C", 0.0, 0.3333, 0.4763], ["Si", 0.1667, 0.6667, 0.4349], ["Si", 0.3333, 0.0, 0.4349], ["Si", 0.1667, 0.1667, 0.4349], ["Si", 0.3333, 0.5, 0.4349], ["Si", 0.5, 0.8333, 0.4349], ["Si", 0.5, 0.3333, 0.4349], ["Si", 0.6667, 0.6667, 0.4349], ["Si", 0.8333, 0.0, 0.4349], ["Si", 0.6667, 0.1667, 0.4349], ["Si", 0.8333, 0.5, 0.4349], ["Si", 0.0, 0.8333, 0.4349], ["Si", 0.0, 0.3333, 0.4349], ["C", 1.0, 0.5, 0.4212], ["C", 0.1667, 0.8333, 0.4212], ["C", 0.0, 0.0, 0.4212], ["C", 0.1667, 0.3333, 0.4212], ["C", 0.3333, 0.6667, 0.4212], ["C", 0.3333, 0.1667, 0.4212], ["C", 0.5, 0.5, 0.4212], ["C", 0.6667, 0.8333, 0.4212], ["C", 0.5, 1.0, 0.4212], ["C", 0.6667, 0.3333, 0.4212], ["C", 0.8333, 0.6667, 0.4212], ["C", 0.8333, 0.1667, 0.4212], ["Si", 1.0, 0.5, 0.3797], ["Si", 0.1667, 0.8333, 0.3797], ["Si", 0.0, 0.0, 0.3797], ["Si", 0.1667, 0.3333, 0.3797], ["Si", 0.3333, 0.6667, 0.3797], ["Si", 0.3333, 0.1667, 0.3797], ["Si", 0.5, 0.5, 0.3797], ["Si", 0.6667, 0.8333, 0.3797], ["Si", 0.5, 1.0, 0.3797], ["Si", 0.6667, 0.3333, 0.3797], ["Si", 0.8333, 0.6667, 0.3797], ["Si", 0.8333, 0.1667, 0.3797], ["C", 0.1667, 0.6667, 0.3659], ["C", 0.3333, 0.0, 0.3659], ["C", 0.1667, 0.1667, 0.3659], ["C", 0.3333, 0.5, 0.3659], ["C", 0.5, 0.8333, 0.3659], ["C", 0.5, 0.3333, 0.3659], ["C", 0.6667, 0.6667, 0.3659], ["C", 0.8333, 0.0, 0.3659], ["C", 0.6667, 0.1667, 0.3659], ["C", 0.8333, 0.5, 0.3659], ["C", 0.0, 0.8333, 0.3659], ["C", 0.0, 0.3333, 0.3659], ["H", 0.1667, 0.6667, 0.3425], ["H", 0.3333, 0.0, 0.3425], ["H", 0.1667, 0.1667, 0.3425], ["H", 0.3333, 0.5, 0.3425], ["H", 0.5, 0.8333, 0.3425], ["H", 0.5, 0.3333, 0.3425], ["H", 0.6667, 0.6667, 0.3425], ["H", 0.8333, 0.0, 0.3425], ["H", 0.6667, 0.1667, 0.3425], ["H", 0.8333, 0.5, 0.3425], ["H", 0.0, 0.8333, 0.3425], ["H", 0.0, 0.3333, 0.3425], ["Si", 0.001, 0.4965, 0.0018], ["Si", 0.1601, 0.822, 0.002], ["Si", 0.0145, 0.9947, 0.9997], ["Si", 0.157, 0.3213, 0.9978], ["Si", 0.334, 0.6657, 0.0013], ["Si", 0.3381, 0.169, 0.9992], ["Si", 0.4929, 0.4941, 0.0001], ["Si", 0.6607, 0.8266, 0.998], ["Si", 0.5008, 0.9961, 0.0011], ["Si", 0.6663, 0.3319, 0.0008], ["Si", 0.8301, 0.6697, 0.9992], ["Si", 0.8328, 0.1663, 0.9988], ["C", 0.1663, 0.6609, 0.0159], ["C", 0.331, 0.9963, 0.0124], ["C", 0.1695, 0.1654, 0.0141], ["C", 0.3262, 0.4933, 0.013], ["C", 0.5011, 0.8309, 0.015], ["C", 0.5012, 0.3326, 0.0141], ["C", 0.6611, 0.6618, 0.013], ["C", 0.8373, 0.9963, 0.0097], ["C", 0.6663, 0.1643, 0.014], ["C", 0.8342, 0.5017, 0.0127], ["C", 0.9971, 0.8266, 0.0152], ["C", 0.998, 0.3285, 0.0138], ["Si", 0.1666, 0.6654, 0.0561], ["Si", 0.3327, 0.9997, 0.0547], ["Si", 0.1672, 0.1668, 0.055], ["Si", 0.3312, 0.4982, 0.0547], ["Si", 0.5006, 0.8327, 0.0555], ["Si", 0.4999, 0.3331, 0.0552], ["Si", 0.6653, 0.6658, 0.0547], ["Si", 0.8342, 0.9993, 0.0537], ["Si", 0.6668, 0.1663, 0.0551], ["Si", 0.8336, 0.5011, 0.0548], ["Si", 0.999, 0.832, 0.0557], ["Si", 0.0003, 0.3324, 0.0551], ["C", 0.1667, 0.5, 0.0688], ["C", 0.3333, 0.8333, 0.0688], ["C", 0.1667, 1.0, 0.0688], ["C", 0.3333, 0.3333, 0.0688], ["C", 0.5, 0.6667, 0.0688], ["C", 0.5, 0.1667, 0.0688], ["C", 0.6667, 0.5, 0.0688], ["C", 0.8333, 0.8333, 0.0688], ["C", 0.6667, 1.0, 0.0688], ["C", 0.8333, 0.3333, 0.0688], ["C", 0.0, 0.6667, 0.0688], ["C", 0.0, 0.1667, 0.0688], ["Si", 0.1667, 0.5, 0.1103], ["Si", 0.3333, 0.8333, 0.1103], ["Si", 0.1667, 1.0, 0.1103], ["Si", 0.3333, 0.3333, 0.1103], ["Si", 0.5, 0.6667, 0.1103], ["Si", 0.5, 0.1667, 0.1103], ["Si", 0.6667, 0.5, 0.1103], ["Si", 0.8333, 0.8333, 0.1103], ["Si", 0.6667, 1.0, 0.1103], ["Si", 0.8333, 0.3333, 0.1103], ["Si", 0.0, 0.6667, 0.1103], ["Si", 0.0, 0.1667, 0.1103], ["C", 0.1667, 0.6667, 0.1241], ["C", 0.3333, 0.0, 0.1241], ["C", 0.1667, 0.1667, 0.1241], ["C", 0.3333, 0.5, 0.1241], ["C", 0.5, 0.8333, 0.1241], ["C", 0.5, 0.3333, 0.1241], ["C", 0.6667, 0.6667, 0.1241], ["C", 0.8333, 0.0, 0.1241], ["C", 0.6667, 0.1667, 0.1241], ["C", 0.8333, 0.5, 0.1241], ["C", 0.0, 0.8333, 0.1241], ["C", 0.0, 0.3333, 0.1241], ["Si", 0.1667, 0.6667, 0.1655], ["Si", 0.3333, 0.0, 0.1655], ["Si", 0.1667, 0.1667, 0.1655], ["Si", 0.3333, 0.5, 0.1655], ["Si", 0.5, 0.8333, 0.1655], ["Si", 0.5, 0.3333, 0.1655], ["Si", 0.6667, 0.6667, 0.1655], ["Si", 0.8333, 0.0, 0.1655], ["Si", 0.6667, 0.1667, 0.1655], ["Si", 0.8333, 0.5, 0.1655], ["Si", 0.0, 0.8333, 0.1655], ["Si", 0.0, 0.3333, 0.1655], ["C", 1.0, 0.5, 0.1792], ["C", 0.1667, 0.8333, 0.1792], ["C", 0.0, 0.0, 0.1792], ["C", 0.1667, 0.3333, 0.1792], ["C", 0.3333, 0.6667, 0.1792], ["C", 0.3333, 0.1667, 0.1792], ["C", 0.5, 0.5, 0.1792], ["C", 0.6667, 0.8333, 0.1792], ["C", 0.5, 1.0, 0.1792], ["C", 0.6667, 0.3333, 0.1792], ["C", 0.8333, 0.6667, 0.1792], ["C", 0.8333, 0.1667, 0.1792], ["Si", 1.0, 0.5, 0.2207], ["Si", 0.1667, 0.8333, 0.2207], ["Si", 0.0, 0.0, 0.2207], ["Si", 0.1667, 0.3333, 0.2207], ["Si", 0.3333, 0.6667, 0.2207], ["Si", 0.3333, 0.1667, 0.2207], ["Si", 0.5, 0.5, 0.2207], ["Si", 0.6667, 0.8333, 0.2207], ["Si", 0.5, 1.0, 0.2207], ["Si", 0.6667, 0.3333, 0.2207], ["Si", 0.8333, 0.6667, 0.2207], ["Si", 0.8333, 0.1667, 0.2207], ["C", 0.1667, 0.6667, 0.2345], ["C", 0.3333, 0.0, 0.2345], ["C", 0.1667, 0.1667, 0.2345], ["C", 0.3333, 0.5, 0.2345], ["C", 0.5, 0.8333, 0.2345], ["C", 0.5, 0.3333, 0.2345], ["C", 0.6667, 0.6667, 0.2345], ["C", 0.8333, 0.0, 0.2345], ["C", 0.6667, 0.1667, 0.2345], ["C", 0.8333, 0.5, 0.2345], ["C", 0.0, 0.8333, 0.2345], ["C", 0.0, 0.3333, 0.2345], ["H", 0.1667, 0.6667, 0.2579], ["H", 0.3333, 0.0, 0.2579], ["H", 0.1667, 0.1667, 0.2579], ["H", 0.3333, 0.5, 0.2579], ["H", 0.5, 0.8333, 0.2579], ["H", 0.5, 0.3333, 0.2579], ["H", 0.6667, 0.6667, 0.2579], ["H", 0.8333, 0.0, 0.2579], ["H", 0.6667, 0.1667, 0.2579], ["H", 0.8333, 0.5, 0.2579], ["H", 0.0, 0.8333, 0.2579], ["H", 0.0, 0.3333, 0.2579], ["O", 0.2539, 0.9428, 0.9237], ["O", 0.0594, 0.434, 0.7304], ["O", 0.988, 0.3156, 0.8171], ["Si", 0.3767, 0.0831, 0.7018], ["Si", 0.9614, 0.8059, 0.8636], ["Si", 0.6408, 0.5645, 0.8743], ["N", 0.8027, 0.6438, 0.8538], ["N", 0.2371, 0.4061, 0.8491], ["Si", 0.3651, 0.5897, 0.8465], ["O", 0.14, 0.8369, 0.6344], ["N", 0.2888, 0.691, 0.8599], ["O", 0.6811, 0.853, 0.8161], ["Si", 0.7687, 0.8108, 0.7917], ["Si", 0.6411, 0.5849, 0.7635], ["N", 0.9121, 0.0608, 0.842], ["N", 0.3293, 0.6892, 0.9638], ["O", 0.7709, 0.2428, 0.7328], ["Si", 0.2395, 0.5248, 0.7229], ["O", 0.5117, 0.5913, 0.8604], ["N", 0.3455, 0.1875, 0.961], ["O", 0.3421, 0.3855, 0.9133], ["O", 0.3096, 0.1874, 0.8677], ["O", 0.4773, 0.4466, 0.6338], ["N", 0.6249, 0.8039, 0.9601], ["Si", 0.5095, 0.3318, 0.6539], ["O", 0.2198, 0.596, 0.6911], ["O", 0.8487, 0.4705, 0.9141], ["Si", 0.5278, 0.5549, 0.7053], ["Si", 0.1465, 0.3255, 0.8172], ["Si", 0.9994, 0.8392, 0.6486], ["O", 0.824, 0.4524, 0.7022], ["O", 0.0618, 0.1485, 0.6787], ["O", 0.9143, 0.9775, 0.7219], ["Ti", 0.7633, 0.7866, 0.9361], ["N", 0.1496, 0.2904, 0.959], ["O", 0.8443, 0.1992, 0.9635], ["Si", 0.2805, 0.5642, 0.661], ["Si", 0.3981, 0.8821, 0.6583], ["Si", 0.5925, 0.0323, 0.8945], ["N", 0.5074, 0.2492, 0.6881], ["O", 0.6735, 0.3357, 0.9652], ["O", 0.8602, 0.69, 0.6361], ["Si", 0.8912, 0.0434, 0.8793], ["Ti", 0.2228, 0.2854, 0.8829], ["Si", 0.162, 0.655, 0.9525], ["N", 0.7617, 0.6403, 0.7939], ["N", 0.4755, 0.877, 0.9132], ["N", 0.3522, 0.4661, 0.7133], ["O", 0.3903, 0.6414, 0.8119], ["O", 0.4694, 0.0587, 0.7273], ["N", 0.6947, 0.7656, 0.758], ["O", 0.9323, 0.3012, 0.6832], ["O", 0.1684, 0.6565, 0.9178], ["Si", 0.0538, 0.0214, 0.7004], ["Ti", 0.7997, 0.3208, 0.9413], ["O", 0.9268, 0.9547, 0.7886], ["O", 0.3137, 0.6261, 0.7528], ["Si", 0.8209, 0.5685, 0.8201], ["N", 0.1051, 0.7845, 0.8727], ["N", 0.0123, 0.202, 0.8969], ["O", 0.6696, 0.8325, 0.6377], ["O", 0.6536, 0.3446, 0.6359], ["Ti", 0.2778, 0.8226, 0.8978], ["Si", 0.4672, 0.2064, 0.8613], ["N", 0.1638, 0.394, 0.6427], ["Si", 0.7364, 0.8732, 0.7285], ["Si", 0.7314, 0.9966, 0.837], ["Si", 0.6542, 0.4102, 0.7041], ["Si", 0.5864, 0.7778, 0.6694], ["O", 0.4789, 0.5125, 0.7766], ["O", 0.1352, 0.78, 0.9671], ["O", 0.8629, 0.3593, 0.8634], ["O", 0.593, 0.1389, 0.7755], ["O", 0.0735, 0.9806, 0.9667], ["Si", 0.0129, 0.0245, 0.8188], ["Si", 0.0297, 0.1524, 0.9324], ["O", 0.0203, 0.5032, 0.965], ["O", 0.4522, 0.6118, 0.6649], ["O", 0.8816, 0.9946, 0.9363], ["O", 0.2202, 0.0731, 0.7115], ["O", 0.3205, 0.9446, 0.6792], ["Si", 0.3544, 0.5556, 0.7807], ["N", 0.0018, 0.587, 0.8252], ["N", 0.6253, 0.5005, 0.7312], ["O", 0.3649, 0.1851, 0.6372], ["O", 0.6808, 0.1045, 0.8241], ["O", 0.5111, 0.9833, 0.9658], ["O", 0.6796, 0.6487, 0.9063], ["O", 0.2084, 0.4051, 0.7865], ["O", 0.4753, 0.0629, 0.8748], ["Si", 0.7525, 0.3588, 0.8882], ["O", 0.4617, 0.4732, 0.9646], ["O", 0.4922, 0.0053, 0.6342], ["N", 0.7065, 0.9907, 0.8748], ["O", 0.6645, 0.9744, 0.7364], ["O", 0.8228, 0.7032, 0.9637], ["Si", 0.9043, 0.3624, 0.7134], ["O", 0.4859, 0.1903, 0.826], ["Si", 0.6225, 0.0984, 0.7429], ["Si", 0.0142, 0.2502, 0.6613], ["Si", 0.3289, 0.3356, 0.9478], ["O", 0.9178, 0.9002, 0.8858], ["O", 0.8905, 0.1708, 0.6354], ["Si", 0.4866, 0.8354, 0.9486], ["O", 0.0322, 0.8978, 0.8332], ["O", 0.0064, 0.8688, 0.6827], ["O", 0.9931, 0.9746, 0.6337], ["O", 0.6086, 0.4955, 0.6783], ["O", 0.1539, 0.1773, 0.8128], ["O", 0.523, 0.8816, 0.6782], ["N", 0.7602, 0.3839, 0.8117], ["Si", 0.6252, 0.2053, 0.8082], ["Si", 0.2109, 0.0389, 0.9433], ["N", 0.3146, 0.7123, 0.6387], ["Si", 0.1362, 0.6834, 0.8494], ["Si", 0.9105, 0.3994, 0.8292], ["N", 0.6054, 0.3761, 0.8751], ["N", 0.6941, 0.2021, 0.9093], ["O", 0.1561, 0.1149, 0.9196], ["N", 0.6533, 0.7491, 0.7004]]}, "definitions": "The barrier for holes is the channel's valence edge less the insulator's, and that for electrons is the insulator's conduction edge less the channel's. By our own rule, the glass's valence edge passes over one filled level for every 20 anions, which in oxides usually puts it 0.2 to 0.7 eV under the highest, and with nitrogen can put it further. Its conduction edge passes over up to as many empty levels that are spread over fewer than ten atoms.", "run_times": ["r²SCAN and HSE06 on the channel's crystal (8 atoms): 8 s on 16 vCPUs (Intel Xeon).", "melt, quench and vibrations of the glass with PET-MAD, 6 runs (115 atoms): 1,601 to 1,998 s each on 4 vCPUs (Intel Xeon).", "r²SCAN relaxation of the glass in the DFT code, 6 runs (115 atoms): 264 to 386 s each on 16 vCPUs (Intel Xeon).", "levels of the glass in the DFT code, once with HSE06 and twice with dielectric-dependent PBE0, 6 runs (115 atoms): 275 to 444 s each on 16 vCPUs (Intel Xeon).", "melt and quench of the insulator on the channel with PET-MAD, 10 runs (288 atoms): 692 to 4,522 s each on 16 vCPUs (AMD EPYC, Intel Xeon).", "r²SCAN relaxation of the stack in the DFT code, 10 runs (384 atoms): 198 to 765 s each on 16 vCPUs (Intel Xeon)."]}